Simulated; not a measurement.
{"formula": "Dy2O2S", "space_group": "P-3m1", "property": "electric field gradients and quadrupole couplings", "method": {"name": "r²SCAN", "program": "our DFT code", "known_error": "In our tests on 74 crystals, 83 quadrupole couplings of various elements lay typically 10% from the measured ones, and within 25% four times in five, though small ones can be far off."}, "notes": ["The gradients are for atoms at rest. Vzz is the tensor's principal value of largest size. A coupling is the size of eQVzz/h, for the isotope's tabulated quadrupole moment Q (Stone, IAEA, INDC(NDS)-0833, 2021).", "Any hyperfine field from the 4f moments of Dy is left out.", "The remaining notes are on the crystal's structure and ground state.", "Dy is calculated as trivalent, with its 4f electrons held in the core, so their moment and levels are left out. Its PAW file is pslibrary's, regenerated with an added f projector that was set by agreement with VASP.", "The gap in r²SCAN is usually too narrow, but the 4f levels that are left out, above all Pr's and Tb's, can really lie inside a wide gap, and make the real one narrower still."], "caution": "The crystal's structure or ground state is in some doubt; see the notes after the results.", "values": {"sites": {"Dy": {"Vzz_1e21_V_per_m2": null}, "O": {"Vzz_1e21_V_per_m2": -1.58, "asymmetry": 0.0, "Vzz_axis": "along c (towards a neighbouring Dy)", "isotope": "17O", "quadrupole_coupling_size_MHz": 0.981, "highest_NQR_line_MHz": 0.294}, "S": {"Vzz_1e21_V_per_m2": 1.63, "asymmetry": 0.0, "isotope": "33S", "quadrupole_coupling_size_MHz": 2.74, "highest_NQR_line_MHz": 1.37}}}, "structure": {"cell": {"a": 3.786, "c": 6.583}, "sites": [["Dy", "2d", "1/3", "2/3", 0.283], ["O", "2d", "1/3", "2/3", 0.6289], ["S", "1a", 0, 0, 0]], "relaxed_in": "r²SCAN", "starting_structure": "a calculated one from the Materials Project"}, "ground_state": {"method": "r²SCAN", "program": "our DFT code", "energy_above_hull_meV_per_atom": 0, "magnetic_order_without_4f_moments": "none"}, "notes_on_the_results": {"notes": ["In 10²¹ V/m², Vzz comes out as +2.19 (asymmetry 0.00) at Dy. That isn't given as a value, since the 4f electrons are frozen as a round shell, which leaves out their own gradient.", "By Löwdin's projections, O's p orbital along the axis of Vzz holds 1.68 electrons, and the two across it 1.65 each on average. These counts move charge from anions to cations, so they compare only between sites with like neighbours, and to about 0.03 electron. In our tests an imbalance of under 0.2 electron followed the gradient poorly.", "The remaining notes are on the crystal's structure and ground state.", "Learned potentials relaxed some other structures of this formula and put them higher, and DFT didn't calculate them, so one may still be lower."]}, "run_times": {"this_property": ["Our DFT code, r²SCAN single point with electric field gradients (5 atoms, 576 k-points): 5 s on 4 vCPUs (AMD EPYC).", "Our DFT code, r²SCAN single point (5 atoms, 576 k-points): 5 s on 4 vCPUs (AMD EPYC).", "Together these used 40 vCPU-seconds."]}}